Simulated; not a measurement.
{"formula": "Y2Zn2Al3", "space_group": "Cmcm", "property": "electric field gradients and quadrupole couplings", "method": {"name": "r²SCAN", "program": "dft", "known_error": "In our tests on 74 crystals, 83 quadrupole couplings of various elements lay typically 10% from the measured ones, and within 25% four times in five, though small ones can be far off."}, "notes": ["The gradients are for atoms at rest. Vzz is the tensor's principal value of largest size. A coupling is the size of eQVzz/h, for the isotope's tabulated quadrupole moment Q (Stone, IAEA, INDC(NDS)-0833, 2021). A site's number counts its element's sites in the structure's order."], "caution": "Some of these results are doubtful; see the notes after them.", "values": {"sites": {"Y1": {"Vzz_1e21_V_per_m2": -3.74, "asymmetry": 0.11}, "Y2": {"Vzz_1e21_V_per_m2": 3.67, "asymmetry": 0.48}, "Zn": {"Vzz_1e21_V_per_m2": -3.16, "asymmetry": 0.46, "isotope": "67Zn", "quadrupole_coupling_size_MHz": 9.31, "highest_NQR_line_MHz": 2.69}, "Al1": {"Vzz_1e21_V_per_m2": 1.55, "asymmetry": 0.43, "Vzz_axis": "along c", "isotope": "27Al", "quadrupole_coupling_size_MHz": 5.48, "highest_NQR_line_MHz": 1.59}, "Al2": {"Vzz_1e21_V_per_m2": -0.63, "asymmetry": 0.24, "Vzz_axis": "at 38° to its shortest bond (to Al)", "isotope": "27Al", "quadrupole_coupling_size_MHz": 2.23, "highest_NQR_line_MHz": 0.662}}}, "structure": {"cell": {"a": 4.34, "b": 18.795, "c": 6.948}, "sites": [["Y", "4c", 0, 0.0478, 0.25], ["Y", "4c", 0, 0.8409, 0.25], ["Zn", "8f", 0, 0.3136, 0.5637], ["Al", "4c", 0, 0.2222, 0.25], ["Al", "8f", 0, 0.4383, 0.0689]], "relaxed_in": "r²SCAN", "starting_structure": "a calculated one from the Alexandria database"}, "ground_state": {"method": "r²SCAN", "program": "dft", "energy_above_hull_meV_per_atom": 51, "magnetic_order": "none"}, "notes_on_the_results": {"notes": ["By Löwdin's projections, Al1's p orbital along the axis of Vzz holds 0.99 electrons, and the two across it 1.06 each on average; Al2's p orbital along the axis of Vzz holds 0.81 electrons, and the two across it 0.92 each on average. These counts move charge from anions to cations, so they compare only between sites with like neighbours, and to about 0.03 electron. In our tests an imbalance of under 0.2 electron followed the gradient poorly.", "At Y1, Y2 and Zn, a coarser mesh of k-points may change the gradient by up to a quarter, or by 0.04 × 10²¹ V/m² where it is small."]}, "run_times": {"this_property": ["r²SCAN single point with electric field gradients, 2 runs (14 atoms): 10 s (360 k-points) and 15 s (756 k-points) on 16 vCPUs (AMD EPYC).", "r²SCAN single point (14 atoms, 360 k-points): 14 s on 16 vCPUs (AMD EPYC).", "Together these used 10 vCPU-minutes."]}}